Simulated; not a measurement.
{"what": "Modifying a surface, as before an etch: added S, on bare Nb(110)", "coverage": "4 S atoms in the cell, which is 4.3 per nm², or 1/3 for each (1×1) cell of the unreconstructed face", "series": "The coverage changes, through 1, 3, 4, 6, 9, 12 and 18 in the cell.", "method": "Plane-wave PAW DFT in our DFT code, with a smooth cutoff centred on 570 eV, a shifted 3×4 mesh, a dipole correction, and Gaussian smearing of 0.2 eV, extrapolated to zero. Slabs and gases were relaxed in r²SCAN+rVV10. RPBE and rev-vdW-DF2 are single points on the r²SCAN+rVV10 structures and lattice, and of those only rev-vdW-DF2 has dispersion. The cell keeps the untreated lattice, so a modified layer can be strained. Energies have no zero-point, thermal or spin–orbit terms, and none is a barrier. Each slab's energy had a search for lower electronic states, spin-polarised ones included. Each gas is the lowest of a few shapes, in each functional's own lowest spin, which needn't be the measured ground state.", "starting_surface": "Nb₆₀, over 92.1 Å². The slab was cut from the bulk crystal, with 5 atomic layers. The lowest 2 are held at the bulk's places.", "search": "Basin hopping with short anneals, on the learned potentials PET-MAD-XS and PET-MAD-S (1.6), which have no spin, tried 8,422 structures, with the added atoms on the surface, in its bonds and beneath it. The lowest structures with other added elements were also tried here, first on a learned potential. The surface's own atoms could move, but none was added or lost. A structure didn't count if a molecule had come off, if two like added atoms had bonded, if one lay among the held atoms, or if it stood over 6 Å above the starting top. DFT calculated 16 of them and relaxed 1, with PET-MAD-S choosing the optimiser's steps. DFT ranked them without spin, apart from the few that had a search for lower states. The lowest in this cell needn't be the real surface's form, nor one that it can reach.", "known_errors": "This kind's check against measurements passed for structures, and missed for energies and levels. In r²SCAN+rVV10, 25 bond lengths of adatoms on metals, Si and Ge were off by a mean 1.3% (0.03 Å), and the commonest site was right in all 30 layers, though for I on Ni(100) the lowest structure was a rebuilt one, and not the measured overlayer. It overbound H, O, Cl and I on metals by a mean 12% of the bond to the free atom (0.41 eV in 14 cases, against a mark of 8%), and by 28% in the four with a halogen. On those 14, rev-vdW-DF2 erred by 12% and RPBE by 5%. They take the lowest calculated coverage, which can be below the measured one. In r²SCAN+rVV10, eight changes of a work function, ionisation energy or electron affinity were off by a mean 38% (0.51 eV, against a mark of 25%), and 11 of 12 measured signs were right. The largest error was 87% (2.6 eV), for O on diamond, where the search found a rebuilt layer that the real surface needn't have. Against nine measured enthalpies of reactions among main-group gases, the bare electronic energies were off by a mean 2% (0.16 eV) in r²SCAN+rVV10, 8% in RPBE, 5% in rev-vdW-DF2 and 2% in HSE06. Against four of tungsten's fluorides, which also lack spin–orbit coupling, r²SCAN+rVV10 overbound by a mean 7% (0.9 eV). Removal energies haven't been checked against measurements, and aren't etch rates. They can jump by several eV between coverages, with how well the hole heals. Of about 1,600 whose remaining atoms another calculation also reached, a fifth were over 10% lower with the rest in its lowest known form. RPBE's removal energies can be far below the others'. In one test each on Si, TiN and HfO₂, relaxing the slabs in RPBE at its own volume raised them by 1, 5 and 19% (up to 0.65 eV), which closed under a fifth of that difference. A second search, twice as hard and from another seed, ended over 0.05 eV a cell above or below the first in 3 of 78 plain overlayers, and in 33 of 76 rebuilt layers. Those 33 differed by a median 3% of the mean reaction energy (0.04 eV), and four by over 10%. On the same structures and one k-point, VASP differed from our DFT code by a mean 0.7% in both 173 reaction energies (0.01 eV) and 100 removal energies (0.03 eV).", "lowest_structure_in_r²SCAN+rVV10": "The added atoms lie on the surface, and break none of its back bonds.", "reaction_energies_eV (negative is downhill)": [{"reaction": "1/2 S₂(g) → S(surface)", "mean_from_the_starting_surface": {"r²SCAN+rVV10": -4.43, "RPBE": -3.68, "rev-vdW-DF2": -4.14}, "methods_on_its_sign": "they agree", "mean_from_3_to_4_in_the_cell": {"r²SCAN+rVV10": -4.39, "RPBE": -3.63, "rev-vdW-DF2": -4.1}}, {"reaction": "S(g) → S(surface)", "mean_from_the_starting_surface": {"r²SCAN+rVV10": -6.85, "RPBE": -6.03, "rev-vdW-DF2": -6.6}, "methods_on_its_sign": "they agree"}, {"reaction": "H₂S(g) → S(surface) + H₂(g)", "mean_from_the_starting_surface": {"r²SCAN+rVV10": -3.61, "RPBE": -2.92, "rev-vdW-DF2": -3.37}, "methods_on_its_sign": "they agree"}], "taking_off_an_atom": {"about": "The energy to take one atom of the surface into the gas, alone or with ligands from within 5 Å. PET-MAD-S ranked up to 12 unlike atoms that have enough within that reach, mostly with only their own and the nearest others, and DFT relaxed what the easiest of those left behind. That had no further search, so each value is an upper bound on its reaction's energy in this cell. A lone atom was taken from a modified site. Bonds and moves are net changes, since a like atom can drop into the hole. Only these products were tried.", "from_this_surface": [{"leaves_as": "Nb(g)", "its_unpaired_electrons_in_r²SCAN+rVV10": 5, "energy_eV": {"r²SCAN+rVV10": 7.98, "RPBE": 7.55, "rev-vdW-DF2": 8.53}, "methods_on_the_sign": "they agree", "bonds_cut": {"Nb–Nb": 6, "Nb–S": 1}, "net_bonds_gained_by_the_rest": {"Nb–S": 1}, "atoms_tried": 2, "largest_move_of_the_rest_Å": 1.28}], "from_the_starting_surface": [{"leaves_as": "Nb(g)", "its_unpaired_electrons_in_r²SCAN+rVV10": 5, "energy_eV": {"r²SCAN+rVV10": 8.08, "RPBE": 7.62, "rev-vdW-DF2": 8.63}, "methods_on_the_sign": "they agree", "bonds_cut": {"Nb–Nb": 6}, "atoms_tried": 2, "largest_move_of_the_rest_Å": 0.13}]}, "the_modified_layer": {"about": "All in r²SCAN+rVV10, as means over each group. For the surface's own atoms, two numbers are the values before and after the modification. Bonds are judged by distance. A back bond joins two of the starting surface's atoms, other than H and terminal groups, and counts as broken once it's 25% longer or another atom has gone into it. ICOHP (more negative for a stronger covalent bond, and not a bond energy) and the bond order ICOBI come from our DFT code's own, still provisional projection, and compare only between bonds of the same elements. Bader's charges are left out where their basins are in doubt. Löwdin's depend on the projection, and show only trends.", "added_atoms": [{"atoms": "4 S, bonded to 4 Nb", "height_over_those_Å": 1.61, "Bader_charge_e": -1.07, "Löwdin_charge_e": -0.34, "S–Nb": {"length_Å": 2.598, "range_Å": [2.42, 2.78], "ICOHP_eV": -2.77, "ICOBI": 0.48}}], "lowest_and_highest_added_atom_over_the_starting_top_Å": [1.7, 1.7], "mean_distance_to_the_nearest_like_added_atom_Å": {"S": 4.66}, "the_surface's_atoms": [{"atoms": "8 Nb, bonded to 1 S of the added atoms", "rise_Å": 0.0, "Bader_charge_e": [-0.1, 0.2], "change_of_Löwdin_charge_e": 0.1, "back_bonds_an_atom": {"before": 6.0, "kept": 6.0}, "kept_back_bonds": {"to": "Nb", "length_Å": [2.827, 2.819], "ICOHP_eV": [-2.13, -2.03], "ICOBI": [0.602, 0.538]}}, {"atoms": "4 Nb, bonded to 2 S of the added atoms", "rise_Å": 0.18, "Bader_charge_e": [-0.1, 0.45], "change_of_Löwdin_charge_e": 0.3, "back_bonds_an_atom": {"before": 6.0, "kept": 6.0}, "kept_back_bonds": {"to": "Nb", "length_Å": [2.827, 2.906], "ICOHP_eV": [-2.13, -1.71], "ICOBI": [0.603, 0.488]}}], "broken_back_bonds_in_the_cell": 0}, "levels_eV": {"work_function_before_and_after": {"r²SCAN+rVV10": [4.69, 5.04], "RPBE": [4.38, 4.82], "rev-vdW-DF2": [4.72, 5.13]}, "its_change": {"r²SCAN+rVV10": 0.35, "RPBE": 0.44, "rev-vdW-DF2": 0.41}}, "other_structures": {"others_that_r²SCAN+rVV10_relaxed_to_within_0.01_to_0.2_eV_a_cell": 0}, "structure": {"about": "Relaxed in r²SCAN+rVV10, in Cartesian Å, and without its 36 deepest atoms.", "cell": [[10.925, 0.0, 0.0], [-3.973, 8.427, 0.0], [0.0, 0.0, 29.0]], "added": ["S 3.48 4.22 12.92", "S 0.00 0.00 12.92", "S 5.46 0.00 12.92", "S -1.99 4.22 12.92"], "others": ["Nb -0.99 2.11 11.40", "Nb -2.98 6.32 11.40", "Nb 4.47 2.11 11.40", "Nb 2.48 6.32 11.40", "Nb 7.02 0.74 11.22", "Nb 5.03 4.95 11.22", "Nb 1.56 0.74 11.22", "Nb -0.43 4.95 11.22", "Nb 7.38 3.48 11.22", "Nb 5.40 7.70 11.22", "Nb -0.07 7.70 11.22", "Nb 1.92 3.48 11.22", "Nb 0.00 0.00 9.01", "Nb -1.99 4.22 9.01", "Nb 5.46 0.00 9.01", "Nb 3.48 4.22 9.01", "Nb 5.92 2.80 8.97", "Nb 3.94 7.01 8.97", "Nb 8.48 1.42 8.97", "Nb 6.49 5.64 8.97", "Nb 0.46 2.80 8.97", "Nb -1.52 7.01 8.97", "Nb 3.01 1.42 8.97", "Nb 1.03 5.64 8.97"]}, "run_times": ["r²SCAN+rVV10 relaxation of the starting surface in our DFT code, with other functionals' single points (60 atoms): 4,044 s on 16 vCPUs (Intel Xeon).", "r²SCAN+rVV10 relaxations of a gas in our DFT code, with other functionals' single points, 5 runs (1 to 3 atoms): 29 to 966 s each on 8 vCPUs (AMD EPYC).", "relaxations with the treatment undone, on the learned potential PET-MAD-S (1.6): 13 s on 32 vCPUs (AMD EPYC 9755).", "r²SCAN+rVV10 relaxations of the surfaces that products leave behind, in our DFT code, with other functionals' single points, 2 runs (59 to 63 atoms): 915 to 1,236 s each on 32 vCPUs (AMD EPYC).", "basin hopping on the learned potentials PET-MAD-XS and PET-MAD-S (1.6), 2 runs (64 atoms): 477 to 541 s each on 16 vCPUs (AMD EPYC, Intel Xeon).", "r²SCAN+rVV10 relaxations of a coverage's candidates in our DFT code, with other functionals' single points (64 atoms): 1,684 s on 32 vCPUs (AMD EPYC).", "relaxations with a learned potential, and not DFT (64 atoms): 1 s on one shared H100."]}